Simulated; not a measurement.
{"formula": "BiRhSe", "space_group": "P2_13", "property": "point defect", "of": {"defect": "interstitial H"}, "method": {"name": "DD-RSH-CAM supercell at one k-point, with the atoms held where r²SCAN left them after a search in PBEsol, and corrected for its size", "program": "VASP 6.6.1, with our DFT code for the band gap and the permittivities, and pydefect 0.10.1 for the correction", "known_error": "Hydrogen's levels were 0.13 eV from measured ones on average in eight semiconductors."}, "notes": ["This method can miss carriers that trap themselves on low-spin Co in its oxides, so it may miss one on Rh here, and a shallow level may in truth be deep.", "Only a few of its possible places were calculated, so a lower one may have been missed. Only the nearest neighbours are listed, so longer bonds may be left out.", "A shallow level's depth isn't the hybrid's own, since the model takes its mass and permittivity from the study in r²SCAN.", "The remaining notes are on the crystal's structure and ground state.", "The ground state's two gaps alone don't show whether spin–orbit coupling has inverted the bands.", "Without spin–orbit coupling, the gap in r²SCAN of a compound of Pb, Bi or Po can be far wider than the real one, as it is in PbTe and Bi₂Te₃.", "With spin–orbit coupling a gap in r²SCAN is usually too narrow, unless the bands are inverted, so it needn't be nearer the real one than the gap without."], "caution": "Some of these results are doubtful; see the notes after them.", "structure": {"cell": {"a": 6.34}, "sites": [["Bi", "4a", 0.3709, 0.3709, 0.3709], ["Rh", "4a", 0.0127, 0.0127, 0.0127], ["Se", "4a", 0.6219, 0.6219, 0.6219]], "relaxed_in": "r²SCAN", "starting_structure": "a calculated one from the Materials Project"}, "values": {"host_band_gap_eV": 0.52, "stable_charges": [1, 0], "transition_levels": [{"charges": "+1/0", "above_valence_band_eV": 0.5, "below_conduction_band_eV": 0.02, "kind": "shallow donor"}]}, "ground_state": {"method": "r²SCAN", "program": "our DFT code", "energy_above_hull_meV_per_atom": 0, "magnetic_order": "none"}, "notes_on_the_results": {"notes": ["Charges from +1 to −1 were calculated, in a supercell of 48 atoms whose images lie 11.0 Å apart. There, at one k-point, VASP relaxed twelve defect structures with PBEsol, and then, with r²SCAN, the best at each charge that the defect held. A relaxation stops, often at its first step in the second functional, once it is predicted to gain under 4 meV more in the first or 8 meV in the second, and that gain is counted. One that runs out of steps may have up to 50 meV left. The size correction (after Kumagai and Oba) uses a static permittivity of 35.", "VASP then ran DD-RSH-CAM on two of the defect's structures and on the perfect cell, with the atoms held. Those are the states that were stable in r²SCAN or might become so, and the hybrid hasn't tested any other charge. The valence-band top is the perfect cell's highest level, moved by r²SCAN's step from its k-point to the true top, and the gap of 0.5 eV is DD-RSH-CAM's by our DFT code. These values leave out spin–orbit coupling, which narrows the ground state's gap by 0.11 eV. DD-RSH-CAM's share of exact exchange falls from 100% at short range to 4% at long range, which is the inverse of the crystal's electronic permittivity, and is half way between at 0.4 Å. Where a band edge is made of d levels whose shell isn't full, DD-RSH-CAM's gap can be far too wide: by 1 to 3 eV in the monoxides from MnO to NiO (Liu et al., 2020, J. Phys.: Condens. Matter 32, 015502). In our tests it is 0.7 eV too wide in TiO₂, whose shell is empty, and in LiCoO₂, whose cobalt has no moment, it is 6.5 eV where HSE06 gives 4.2.", "As the Fermi level rises through the gap, the defect's charge goes from +1 to 0. (+1/0) is shallow: no deeper state of its electron was found, and a hydrogen-like model with a calculated band mass of 2.1 free-electron masses binds it by roughly 0.023 eV. No negative state was found to be stable in the gap.", "Counting from the valence-band top, the study from r²SCAN's energies, in HSE06's gap of 0.7 eV, has (+1/0) shallow, about 0.023 eV from its own band's edge by a hydrogen-like model.", "At a charge of +1, it has 1 Rh at 1.57 Å.", "In DD-RSH-CAM some of the charge is in a band at a charge of 0, so that state is left out.", "These further numbers aren't settled. A state at a charge of 0 isn't counted, since some of the charge is in a band. If it is counted, then by DD-RSH-CAM's own states, at +1 and 0, (+1/0) lies 0.09 eV below the conduction-band bottom. The energy of so spread an electron depends on the cell. At its one k-point, the perfect crystal's lowest empty level lies 0.11 eV above the conduction-band bottom, and the electron gains up to 0.08 eV by exchange with itself."]}, "run_times": {"this_property": ["Our DFT code, r²SCAN DFPT permittivity and Born charges with their ground state (12 atoms, 250 k-points, 360-point k-mesh for the field's response in a reduced basis): 8.3 min on 16 vCPUs (AMD EPYC).", "Our DFT code, RPA@r²SCAN dielectric matrix at one q-point with its ground state (12 atoms, 4 k-points, 1,063 empty bands, 150 eV screening cutoff): 13 s on 16 vCPUs (AMD EPYC).", "Our DFT code, DD-RSH-CAM single point, 2 runs (12 atoms, 54 k-points): 69 to 87 s each on 16 vCPUs (AMD EPYC).", "Our DFT code, DD-RSH-CAM's screened stand-in single point with band energies (12 atoms, 54 k-points, bands at 4 k-points): 2.6 min on 16 vCPUs (Intel Xeon).", "Our DFT code, HSE06 single point with band energies (12 atoms, 54 k-points, bands at 4 k-points): 3.2 min on 16 vCPUs (Intel Xeon).", "Our DFT code, HSE06 single point (12 atoms, 54 k-points): 29 s on 16 vCPUs (Intel Xeon).", "Our DFT code, r²SCAN single point with band energies (12 atoms, 5×5×5 k-mesh, bands at 4 k-points): 16 s on 4 vCPUs (Intel Xeon).", "Our DFT code, r²SCAN DFPT Γ-point phonons, permittivity and Born charges with their ground state (12 atoms, 250 k-points, 360-point k-mesh for the field's response in a reduced basis): 33 min on 16 vCPUs (Intel Xeon).", "pydefect, finite-size charge corrections, 13 runs: 2 s each on 4 vCPUs (AMD EPYC), summing to 26 s.", "Its runs, timed or not, include those on the perfect crystal, and the semilocal search for the defect's structures."]}}